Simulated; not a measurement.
{"formula": "Cs2LiGaF6", "space_group": "P-3m1", "property": "phonon spectrum", "method": {"name": "harmonic phonons by finite displacements in r²SCAN", "program": "The DFT code for the forces and phonopy 4.13 for the interpolation, with our own scripts for the force constants and sums", "known_error": "In our tests of r²SCAN on insulators without moments, the highest optical frequency at Γ, without any longitudinal shift, was typically 1.3% from the measured one (91 crystals) and the entropy at 298 K 1.2% (62), with nine in ten within about 6 and 4%, but one soft polar mode was 30% too low."}, "notes": ["The force constants are from frozen waves at 6 distinct wavevectors, on a superlattice that is at least 12 Å across.", "The LO–TO splitting is from Born charges and ε∞ found by perturbation theory with r²SCAN.", "The optical frequencies at Γ are without the shift of the longitudinal modes.", "The sums over the modes are given whether or not the crystal survives to each temperature, and leave out anharmonicity and thermal expansion.", "An instability between the calculated wavevectors could be missed, as could a weak one to a uniform strain.", "The Debye temperature is that of a Debye spectrum with the same mean frequency, and can lie far from the usual one, which rests on the sound waves.", "The dispersion's lines are in the reciprocal axes of the conventional cell, and run from Γ up to the wave that doubles the primitive cell. A point with * is interpolated, which is least sure for the lowest branches, and can make a real mode imaginary. At ζ = 0 the longitudinal modes have their shift for that direction.", "The remaining notes are on the crystal's structure and ground state.", "The gap of a halide in r²SCAN is typically 25 to 35% too narrow, by our tests."], "values": {"has_imaginary_modes": false, "highest_frequency_cm-1": 575, "optical_frequencies_at_gamma_cm-1": [47, 49, 72, 72, 93, 93, 103, 124, 124, 173, 203, 203, 226, 226, 267, 267, 277, 315, 325, 325, 370, 370, 474, 477, 477, 520, 570], "highest_longitudinal_frequency_at_gamma_cm-1": 573, "frequencies_at_zone_boundary_cm-1": {"M": [33, 37, 43, 44, 56, 66, 89, 94, 96, 111, 124, 129, 179, 203, 205, 226, 229, 266, 276, 277, 315, 327, 350, 368, 386, 471, 477, 520, 527, 565], "L": [44, 44, 49, 60, 71, 73, 93, 93, 111, 113, 125, 149, 170, 202, 206, 241, 242, 274, 280, 295, 302, 308, 349, 393, 415, 459, 467, 496, 508, 564], "A": [47, 47, 52, 55, 55, 58, 95, 95, 112, 112, 118, 155, 164, 203, 203, 241, 241, 278, 278, 284, 295, 295, 357, 393, 393, 460, 460, 499, 531, 575]}, "dispersion_cm-1": {"(ζ, 0, 0)": {"ζ = 0": [0, 0, 0, 47, 49, 72, 72, 93, 103, 124, 124, 127, 173, 203, 206, 226, 226, 267, 267, 277, 315, 325, 352, 370, 370, 474, 477, 520, 535, 570], "ζ = 1/4*": [19, 26, 44, 46, 51, 67, 70, 93, 108, 118, 124, 127, 176, 203, 206, 226, 228, 267, 272, 277, 315, 326, 351, 369, 378, 473, 477, 520, 531, 568], "ζ = 1/2": [33, 37, 43, 44, 56, 66, 89, 94, 96, 111, 124, 129, 179, 203, 205, 226, 229, 266, 276, 277, 315, 327, 350, 368, 386, 471, 477, 520, 527, 565]}, "(ζ, ζ, 0)": {"ζ = 0": [0, 0, 0, 47, 49, 72, 72, 93, 103, 124, 124, 127, 173, 203, 206, 226, 226, 267, 267, 277, 315, 325, 352, 370, 370, 474, 477, 520, 535, 570], "ζ = 1/3*": [35, 38, 38, 56, 62, 62, 89, 92, 92, 112, 127, 127, 181, 204, 204, 228, 228, 271, 271, 276, 315, 339, 339, 378, 378, 470, 503, 503, 520, 565], "ζ = 1/2": [33, 37, 43, 44, 56, 66, 89, 94, 96, 111, 124, 129, 179, 203, 205, 226, 229, 266, 276, 277, 315, 327, 350, 368, 386, 471, 477, 520, 527, 565]}, "(0, 0, ζ)": {"ζ = 0": [0, 0, 0, 47, 72, 72, 78, 93, 93, 103, 124, 124, 173, 203, 203, 226, 226, 267, 267, 315, 325, 325, 336, 370, 370, 477, 477, 520, 533, 573], "ζ = 1/4": [24, 24, 46, 52, 68, 68, 93, 93, 110, 116, 118, 118, 169, 210, 210, 224, 224, 275, 275, 298, 310, 310, 348, 382, 382, 469, 469, 508, 534, 574], "ζ = 1/2": [47, 47, 52, 55, 55, 58, 95, 95, 112, 112, 118, 155, 164, 203, 203, 241, 241, 278, 278, 284, 295, 295, 357, 393, 393, 460, 460, 499, 531, 575]}}, "density_of_states": {"bin_width_cm-1": 40, "percent_of_modes": [3, 17, 14, 6, 3, 13, 7, 9, 5, 5, 1, 6, 6, 1, 3]}, "mean_frequency_cm-1": 238, "mean_frequency_by_element_cm-1": {"Cs": 60, "Li": 359, "Ga": 255, "F": 274}, "debye_temperature_of_the_mean_frequency_K": 456, "widest_gap_cm-1": 44, "branch_groups": [{"branches": 12, "range_cm-1": [0, 155], "kinetic_energy_percent": {"Cs": 50, "F": 38, "Ga": 11}}, {"branches": 1, "range_cm-1": [164, 181], "kinetic_energy_percent": {"F": 100}}, {"branches": 2, "range_cm-1": [202, 214], "kinetic_energy_percent": {"F": 68, "Li": 22}}, {"branches": 2, "range_cm-1": [221, 242], "kinetic_energy_percent": {"F": 62, "Li": 34}}, {"branches": 6, "range_cm-1": [266, 357], "kinetic_energy_percent": {"F": 81}}, {"branches": 2, "range_cm-1": [368, 415], "kinetic_energy_percent": {"F": 90}}, {"branches": 4, "range_cm-1": [459, 535], "kinetic_energy_percent": {"F": 73, "Ga": 18}}, {"branches": 1, "range_cm-1": [562, 575], "kinetic_energy_percent": {"Li": 71, "F": 19, "Ga": 10}}], "zero_point_energy_meV_per_atom": 44.2, "vibrational_free_energy_meV_per_atom": {"50 K": 43, "100 K": 39, "200 K": 21, "298 K": -6, "600 K": -129, "1000 K": -350}, "vibrational_entropy_J_per_K_mol_atoms": {"50 K": 4.7, "100 K": 11.4, "200 K": 22.3, "298 K": 30.5, "600 K": 46.6, "1000 K": 59.0}, "isochoric_heat_capacity_J_per_K_mol_atoms": {"50 K": 6.9, "100 K": 12.5, "200 K": 19.0, "298 K": 21.7, "600 K": 24.0, "1000 K": 24.6}, "isochoric_specific_heat_at_298_K_J_per_g_K": 0.475, "mean_on_site_force_constant_N_per_m": {"Cs": 34, "Li": 62, "Ga": 391, "F": 105}, "rms_displacement_along_one_axis_at_298_K_Å": {"Cs": 0.15, "Li": 0.152, "Ga": 0.113, "F": 0.139}, "rms_displacement_along_one_axis_at_0_K_Å": {"Cs": 0.049, "Li": 0.093, "Ga": 0.043, "F": 0.068}, "rms_displacement_by_axis_at_298_K_Å": {"Cs": {"c": 0.178, "perpendicular to c": 0.135}, "Li": {"c": 0.118, "perpendicular to c": 0.166}, "Ga": {"c": 0.103, "perpendicular to c": 0.118}, "F": {"c": 0.135, "perpendicular to c": 0.141}}}, "structure": {"cell": {"a": 6.231, "c": 5.047}, "sites": [["Cs", "2d", "1/3", "2/3", 0.2276], ["Li", "1a", 0, 0, 0], ["Ga", "1b", 0, 0, 0.5], ["F", "6i", 0.1388, 0.8612, 0.731]], "relaxed_in": "r²SCAN", "starting_structure": "a measured one from the Crystallography Open Database"}, "ground_state": {"method": "r²SCAN", "program": "dft", "energy_above_hull_meV_per_atom": 0, "magnetic_order": "none"}, "notes_on_the_results": {"notes": ["The zone's boundary is listed only where a wave doubles the cell. The softest mode there has 39% of its kinetic energy on F, 33% on Cs and 25% on Ga, and moves the atoms mostly along c."]}, "run_times": {"this_property": ["r²SCAN single point, 11 runs (10 atoms, 128 k-points): 11 to 23 s each on 4 vCPUs (AMD EPYC), summing to 3.6 min.", "r²SCAN single point, 37 runs: from 9 s (20 atoms, 4×4×4 k-mesh) to 26 s (40 atoms, 32 k-points) on 16 vCPUs (AMD EPYC), summing to 9.4 min.", "r²SCAN DFPT permittivity and Born charges with their ground state (10 atoms, 80 k-points, further k-points of its own for the field's response): 9 s on 16 vCPUs (AMD EPYC).", "phonopy, phonon spectrum and thermal properties from given force constants (10 atoms): 3 s on 4 vCPUs (Intel Xeon).", "phonopy, phonon density of states from given force constants (10 atoms): 2 s on 4 vCPUs (Intel Xeon).", "phonopy, phonon dispersion from given force constants (10 atoms): 1 s on 4 vCPUs (Intel Xeon).", "Together these used 2.8 vCPU-hours."]}}